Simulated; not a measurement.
{"formula": "La2Ru2Zn2C", "space_group": "C2/m", "property": "relaxed structure and formation energy", "method": {"name": "r²SCAN", "program": "dft", "known_error": "On alloys and other crystals with few anions or none in our tests, it missed measured formation enthalpies by 0.05 eV per atom and volumes by 1.5% on average. Its competing phases and elements may have used any of our builds. Put on one zero, their energies agreed within 0.13 meV per atom in nine of ten, but about one magnetic run in fifty ended in another state."}, "notes": ["DFT took every step of the relaxation. No distortion of lower symmetry was looked for, except any that an order of spins or orbitals brings, so the crystal may be unstable against one.", "The hull is built from a list of measured and predicted phases of these elements, in the same method. Most of those were relaxed by a learned potential and then loosely by DFT, which in a few left the potential's cell as it was.", "In our tests the cohesive energies of 22 transition metals missed by 0.4 eV per atom on average, and a compound carries its elements' errors in proportion.", "The states at the Fermi level are averaged over about 0.1 eV."], "caution": "Some of these results are doubtful; see the notes after them.", "values": {"formation_energy_eV_per_atom": -0.329, "energy_above_hull_meV_per_atom": 29, "cohesive_energy_eV_per_atom": 4.76, "band_gap_eV": 0.0, "states_at_fermi_level_per_eV_per_atom": 0.59, "unenhanced_sommerfeld_coefficient_mJ_per_K2_per_mol_of_atoms": 1.38, "density_g_per_cm3": 7.69, "volume_Å3_per_atom": 19.21, "magnetic_order": "none", "dimensions_of_bonding": 3, "is_polar": false, "nearest_neighbours_Å": {"Ru–C": 1.87, "Ru–Zn": 2.57, "La–C": 2.76}, "neighbours": {"La": "2 C at 2.76 Å (96° apart), 5 Zn (1 at 3.06, 2 at 3.15 and 2 at 3.29 Å), 5 Ru (2 at 3.22, 1 at 3.30 and 2 at 3.45 Å) and 3 La (1 at 3.69 and 2 at 3.87 Å)", "Ru": "1 C at 1.87 Å, 3 Zn (1 at 2.57 and 2 at 2.62 Å), 2 Ru at 2.85 Å and 5 La (2 at 3.22, 1 at 3.30 and 2 at 3.45 Å)", "Zn": "3 Ru (1 at 2.57 and 2 at 2.62 Å), 1 Zn at 2.64 Å and 5 La (1 at 3.06, 2 at 3.15 and 2 at 3.29 Å)", "C": "2 Ru at 1.87 Å (180° apart) and 4 La at 2.76 Å [CRu₂La₄ octahedron, angles 84 to 96°]"}, "lowest_mixture_of_other_formulas": [{"formula": "LaRu2Zn2C", "space_group": "P4/mmm", "share_of_atoms": 0.403, "formation_energy_eV_per_atom": -0.331, "structure_is_from": "Alexandria"}, {"formula": "LaRuZn2", "space_group": "Pnma", "share_of_atoms": 0.218, "formation_energy_eV_per_atom": -0.367, "structure_is_by_analogy": true}, {"formula": "La5Ru3Zn2", "space_group": "I2_13", "share_of_atoms": 0.21, "formation_energy_eV_per_atom": -0.392, "structure_is_by_analogy": true}, {"formula": "La7Ru4C9", "space_group": "C2/m", "share_of_atoms": 0.168, "formation_energy_eV_per_atom": -0.371, "structure_is_by_analogy": true}], "energy_above_that_mixture_meV_per_atom": 29}, "structure": {"cell": {"a": 10.872, "b": 4.121, "c": 7.531, "beta": 127.16}, "sites": [["La", "4i", 0.4338, 0, 0.7096], ["Ru", "4i", 0.196, 0, 0.0675], ["Zn", "4i", 0.1427, 0, 0.6853], ["C", "2a", 0, 0, 0]], "relaxed_in": "r²SCAN", "before_relaxation": {"source": "a calculated one from the Alexandria database", "space_group": "C2/m", "cell": {"a": 10.989, "b": 4.114, "c": 7.571, "beta": 126.8}, "sites": [["La", "4i", 0.435, 0, 0.713], ["Ru", "4i", 0.1951, 0, 0.0672], ["Zn", "4i", 0.1416, 0, 0.6817], ["C", "2a", 0, 0, 0]]}}, "notes_on_the_results": {"notes": ["Started from a learned potential's guess instead, DFT relaxes the crystal into another form, which isn't clearly lower.", "The formation energy is relative to double hcp La, hcp Ru, hcp Zn and graphite.", "Another structure of this formula, one from Alexandria in space group C2/m too, with much the same sites, lies 8 meV per atom above the crystal.", "No lower state came from starting with parallel or opposed spins."]}, "run_times": {"relaxation_and_ground_state": ["The learned potential PET-MAD, first guess at the structure, which DFT may not use (7 atoms): 12 s on 4 vCPUs (AMD EPYC).", "r²SCAN single point, 15 runs (7 atoms): from 9 s (72 k-points, spin-polarised) to 26 s (240 k-points, spin-polarised, light settings) on 4 vCPUs (AMD EPYC), summing to 4.0 min.", "r²SCAN single point, 10 runs: from 9 s (14 atoms, 120 k-points, spin-polarised, light settings) to 21 s (14 atoms, 128 k-points, spin-polarised, light settings) on 16 vCPUs (AMD EPYC), summing to 2.3 min.", "r²SCAN relaxation, 2 runs (7 atoms, 288 k-points): 13 s (6 steps) and 14 s (9 steps) on 16 vCPUs (AMD EPYC).", "r²SCAN relaxation (7 atoms, 108 k-points, 4 steps): 10 s on 4 vCPUs (AMD EPYC).", "r²SCAN single point with band energies (7 atoms, 360 k-points, bands at 429 k-points): 15 s on 16 vCPUs (AMD EPYC).", "Together these used 65 vCPU-minutes."]}}